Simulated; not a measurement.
{"formula": "LiY2PtO6", "space_group": "P2_1/c", "property": "refractive index and optical absorption", "method": {"name": "r²SCAN by independent particles, moved to HSE06's gap, without excitons, local fields, phonons or spin–orbit coupling", "program": "dft", "known_error": "Our tests don't cover a spectrum that fails its checks."}, "notes": ["The remaining notes are on the crystal's structure and ground state.", "The ground state's band edges weren't searched for again with spin–orbit coupling, so its gap with that may be too wide. The ground state's two gaps alone don't show whether spin–orbit coupling has inverted the bands.", "r²SCAN can choose the wrong magnetic order, or give one to a crystal that really has none."], "caution": "Some of these results are doubtful; see the notes after them.", "structure": {"cell": {"a": 5.278, "b": 5.711, "c": 9.067, "beta": 124.25}, "sites": [["Li", "2a", 0, 0, 0], ["Y", "4e", 0.2226, 0.0824, 0.7468], ["Pt", "2d", 0.5, 0, 0.5], ["O", "4e", 0.1316, 0.1854, 0.4419], ["O", "4e", 0.2671, 0.7041, 0.4389], ["O", "4e", 0.3709, 0.0402, 0.2516]], "relaxed_in": "r²SCAN", "starting_structure": "a calculated one from the Alexandria database"}, "values": {"refractive_index_at_589_nm": null, "onset_of_direct_absorption_at_1_per_μm_eV": null}, "ground_state": {"method": "r²SCAN", "program": "dft", "energy_above_hull_meV_per_atom": 29, "magnetic_order": "antiferromagnetic"}, "notes_on_the_results": {"notes": ["The unshifted direct gap is under 0.15 eV. The dipoles grow as one over that gap, and a shift doesn't shrink them, so the absorption near the edge can be far too high. So none of the figures in these notes is given as a value.", "Optical spectrum by independent particles, in the DFT code with r²SCAN, without excitons, local fields, phonons or spin–orbit coupling. Every transition is moved up by 1.03 eV, which makes the least direct gap 1.14 eV, as in HSE06. That is also its band gap, to within 0.02 eV.", "The transition across r²SCAN's least direct gap is weak: its Kane energy 2|p|²/m is 0.05 eV, as a mean over polarisations. That is summed over the 2 transitions within about 0.03 eV of the lowest. No transition at that point up to 3.0 eV higher has a mean Kane energy of 1 eV. But absorption is strong just above that gap, from transitions at other k-points, so this one doesn't describe the edge, which is given no Kane energy.", "Averaged over polarisations, absorption reaches 1 per μm (10⁴ cm⁻¹) at 1.14 eV, which is 0.01 eV above the band gap of 1.13 eV, and 10 per μm at 1.17 eV. At 589 nm (2.10 eV) it is 18 per μm.", "The polarisations' onsets lie close together: their spread, from where one reaches 1 per μm to where all do, is 0.04 eV.", "Up to 8 eV, the mean ε₂, smoothed by 0.1 eV, has 5 peaks, of which the lowest in energy and the most prominent are 46 at 1.3 eV, 3.3 at 2.6 eV, 5.8 at 6.1 eV and 4.7 at 7.6 eV.", "With the ions held, the mean permittivity is 13.33 in the static limit, for a long-wave index of 3.65 and a birefringence of 0.969. At 589 nm the mean refractive index is 0.11 (0.08 along b, 0.06 nearly perpendicular to the ab plane and 1.07 at 3° from a), with a birefringence of 1.005. That photon's energy lies above the direct gap, so the index there is the real part of a complex one, and can change fast with the wavelength. The mean index rises by 1.2113 from 656 to 486 nm, for an Abbe number of -0.7, which doesn't count, since the crystal absorbs at or near those wavelengths.", "Sunlight (AM1.5G) offers 43.2 mA/cm² above the band gap of 1.13 eV, of which a film 500 nm thick on a mirror, with no reflection at its front, absorbs 42.7. With only the radiative loss of a perfect absorber with that gap, the film's efficiency would be 33.1%.", "The shift exceeds the gap that it corrects, so the strength of the absorption near the edge is uncertain. In a magnet one shift for all transitions is crude, and those within an ion's own shell, which colour many such crystals, are missing. If p, d or f levels of Pt form a band edge, spin–orbit coupling mixes them, which can brighten a weak or forbidden transition, though not one that parity forbids.", "HSE06 can hold up moments and open a false gap in a compound of a 4d or 5d metal that is really a metal, as many ruthenates and molybdates are.", "The remaining notes are on the crystal's structure and ground state.", "In r²SCAN, a gap as narrow as this crystal's is often half the real one, or less."]}, "run_times": {"this_property": ["HSE06 single point with band energies (40 atoms, 18 k-points, bands at 8 k-points, spin-polarised): 2.7 min on 16 vCPUs (Intel Xeon).", "r²SCAN single point with independent-particle optics (40 atoms, 210 k-points, 105-point k-mesh for the optics, 323 bands, k·p interpolation between the k-points, spin-polarised): 4.9 min on 16 vCPUs (Intel Xeon).", "r²SCAN single point with independent-particle optics (40 atoms, 210 k-points, 1 k-point for the optics, 105 empty bands, spin-polarised): 2.5 min on 16 vCPUs (Intel Xeon).", "Together these used 2.7 vCPU-hours."]}}